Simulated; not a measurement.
{"formula": "VP4", "space_group": "C2/c", "property": "band gap and magnetic moments under pressure", "method": {"name": "r²SCAN, from cells of slightly less and more volume with the shape and atoms relaxed, at 0 K", "program": "dft", "known_error": "In our tests of r²SCAN on nine mostly stiff crystals without moments, the gap's dE/d ln V was on average 1.0 eV from the measured one and its dE/dP 7 meV per GPa, though a soft crystal's error per GPa can be many times that, and those tests say nothing of a magnet's slopes."}, "notes": ["The remaining notes are on the crystal's structure and ground state.", "r²SCAN can choose the wrong magnetic order, or give one to a crystal that really has none."], "caution": "The crystal's structure or ground state is in some doubt; see the notes after the results.", "structure": {"cell": {"a": 5.308, "b": 11.088, "c": 6.072, "beta": 112.01}, "sites": [["V", "4e", 0, 0.0678, 0.25], ["P", "8f", 0.2227, 0.4112, 0.3228], ["P", "8f", 0.223, 0.2705, 0.8135]], "relaxed_in": "r²SCAN", "starting_structure": "a measured one from the Crystallography Open Database"}, "values": {"gap_slope_with_pressure_meV_per_GPa": -62.8, "gap_slope_with_log_volume_eV": 4.92, "least_direct_gap_slope_with_log_volume_eV": 3.18, "log_moment_slope_with_log_volume": 2.24, "hydrostatic_bulk_modulus_GPa": 78.2}, "ground_state": {"method": "r²SCAN", "program": "dft", "energy_above_hull_meV_per_atom": 0, "band_gap_eV": 0.29, "magnetic_order": "antiferromagnetic"}, "notes_on_the_results": {"notes": ["With 1% less and more volume (steps of 0.01 in ln V), and the shape and atoms relaxed, in the same magnetic order, the pressure changes by +0.79 and −0.77 GPa, which is a bulk modulus of 78.2 GPa. Each 1% of volume changes a by 0.24%, b by 0.32% and c by 0.51%, and the angles too.", "The r²SCAN gap changes by −49 meV when squeezed and by +49 meV when stretched, so dE/d ln V is 4.92 eV and dE/dP is −62.8 meV per GPa.", "The least direct gap changes by −31 meV when squeezed and by +33 meV when stretched, so its dE/d ln V is 3.18 eV and its dE/dP is −40.7 meV per GPa.", "The integral of the spin density's size, which is 0.47 μB per atom, changes by −2.30% when squeezed and by +2.19% when stretched, so d ln m/d ln V is 2.24.", "The remaining notes are on the crystal's structure and ground state.", "Calculated moments can open a gap as narrow as this crystal's in one that is really a metal, as r²SCAN's do in TaSe₂, though a real gap may also be wider."]}, "run_times": {"this_property": ["r²SCAN relaxation in a fixed cell, 7 runs (20 atoms, 126 k-points, spin-polarised): from 10 s (1 step) to 26 s (4 steps) on 16 vCPUs (AMD EPYC), summing to 2.0 min.", "r²SCAN single point with band energies, 3 runs (20 atoms, 126 k-points, bands at 148 k-points, spin-polarised): 26 to 34 s each on 16 vCPUs (AMD EPYC), summing to 91 s.", "Together these used 57 vCPU-minutes."]}}